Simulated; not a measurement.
{"formula": "SrCaNi4Sn2", "space_group": "P-6m2", "property": "Mössbauer parameters", "of": {"nucleus": "119Sn"}, "method": {"name": "r²SCAN", "program": "dft", "known_error": "In our tests its isomer shifts missed 27 measured ones by 0.12 mm/s on average, and its splittings were typically a quarter off, and too large for tin(II)."}, "notes": ["The parameters are for atoms at rest. Velocities are for the γ ray of 23.87 keV. The splitting has the sign of eQVzz, for the excited level's tabulated quadrupole moment Q of −132 mb (Stone, IAEA, INDC(NDS)-0833, 2021).", "The isomer shift is against CaSnO₃ or SnO₂, from the density at the nucleus by a straight line that is fitted to the measured shifts of 27 sites. How well it ranks similar crystals hasn't been tested.", "Spin–orbit coupling is left out, which can move the gradients at and beside Sn. In our tests it moved some heavy elements' by next to nothing, and Bi's in Bi₂Se₃ by over half."], "values": {"sites": {"Sn": {"isomer_shift_mm_per_s": 1.54, "quadrupole_splitting_mm_per_s": -1.87, "Vzz_1e21_V_per_m2": 22.5, "asymmetry": 0, "Vzz_axis": "along c"}}}, "structure": {"cell": {"a": 4.331, "c": 10.166}, "sites": [["Sr", "1a", 0, 0, 0], ["Ca", "1d", "1/3", "2/3", 0.5], ["Ni", "2g", 0, 0, 0.2927], ["Ni", "2h", "1/3", "2/3", 0.2262], ["Sn", "2i", "2/3", "1/3", 0.2596]], "relaxed_in": "r²SCAN", "starting_structure": "a calculated one from the Open Quantum Materials Database"}, "ground_state": {"method": "r²SCAN", "program": "dft", "energy_above_hull_meV_per_atom": 65, "magnetic_order": "none"}, "notes_on_the_results": {"notes": ["By Löwdin's projections, Sn's valence shell holds 1.38 s and 3.34 p electrons, of which the p orbital along the axis of Vzz holds 1.07 electrons, and the two across it 1.13 each on average. These counts move charge from anions to cations, so they compare only between sites with like neighbours, and to about 0.03 electron. In our tests an imbalance of under 0.2 electron followed the gradient poorly. In a few test crystals an s electron was worth about +3.6 mm/s of shift, and a p electron −0.4."]}, "run_times": {"this_property": ["r²SCAN single point with electric field gradients (8 atoms, 2,888 k-points): 26 s on 16 vCPUs (AMD EPYC).", "r²SCAN single point with electric field gradients (8 atoms, 1,575 k-points): 39 s on 4 vCPUs (AMD EPYC).", "r²SCAN single point (8 atoms, 720 k-points): 33 s on 4 vCPUs (AMD EPYC).", "Together these used 12 vCPU-minutes."]}}